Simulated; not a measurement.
{"formula": "V6CrPt", "space_group": "Amm2", "property": "plasma frequency and Fermi velocity", "method": {"name": "r²SCAN", "program": "The DFT code and BoltzTraP2 26.3.1", "known_error": "In our tests on 28 metals, its plasma frequencies missed the measured ones by 13% in the median and were mostly too high, most of all in the magnets Fe and FeSn, at 1.7 and 2.6 times the measured."}, "notes": ["BoltzTraP2 interpolated the bands from 325 irreducible k-points. The sums over the Fermi surface are at 300 K, without spin–orbit coupling. The plasma frequency is Drude's, unscreened. All electrons are taken to have one mean free path λ, which isn't calculated. Correlations that make electrons heavier are left out.", "These are the figures of the magnetic order that is given, and can change much with that order.", "The remaining notes are on the crystal's structure and ground state.", "r²SCAN puts the magnetic metals Cr, Fe and Co too low in energy beside many of their compounds, so one that has been made can seem unstable, most of all where that element is among its competing phases.", "r²SCAN can give a metal moments that are too large, or that the real one lacks, and can choose the wrong order."], "values": {"plasma_frequency_eV": 4.57, "rms_fermi_velocity_1e5_m_per_s": 3.89, "resistivity_times_mean_free_path_1e-16_ohm_m2": 10.2, "lowest_plasma_frequency_eV": 4.4, "highest_plasma_frequency_eV": 4.8, "resistivity_times_mean_free_path_along_best_axis_1e-16_ohm_m2": 9.06, "resistivity_times_mean_free_path_along_worst_axis_1e-16_ohm_m2": 11.1, "spin_polarisation_of_current_percent": -19}, "structure": {"cell": {"a": 3.001, "b": 8.426, "c": 8.381}, "sites": [["V", "2a", 0, 0, 0], ["V", "2b", 0.5, 0, 0.2435], ["V", "4d", 0, 0.2436, 0.2425], ["V", "4e", 0.5, 0.2471, 0.4926], ["Cr", "2a", 0, 0, 0.4825], ["Pt", "2b", 0.5, 0, 0.7444]], "relaxed_in": "r²SCAN", "starting_structure": "a calculated one from the Alexandria database"}, "ground_state": {"method": "r²SCAN", "program": "dft", "energy_above_hull_meV_per_atom": 82, "magnetic_order": "ferrimagnetic", "kind_of_order_is_decided_in_this_method": false}, "notes_on_the_results": {"notes": ["The plasma frequency is 4.80 eV along a, 4.51 along b and 4.40 along c, with a root mean square of 4.57.", "The resistivity times λ is 9.06 × 10⁻¹⁶ Ω m² along a, 10.7 along c and 11.1 along b, with a harmonic mean of 10.2.", "The mean plasma frequency is 2.92 eV for the majority spin and 3.52 eV for the minority spin, which add in squares. In these sums the two spins have 0.42 and 0.28 states per eV and atom, with root-mean-square velocities of 3.21 and 4.74 × 10⁵ m/s. With one relaxation time, the current's spin polarisation is 19%, in favour of the minority spin."]}, "run_times": {"this_property": ["r²SCAN single point with band energies, 3 runs (8 atoms, 800 k-points, spin-polarised): from 24 s (bands at 126 k-points) to 41 s (bands at 320 k-points) on 16 vCPUs (AMD EPYC), summing to 1.7 min.", "BoltzTraP2, band interpolation and Boltzmann transport, 2 runs (8 atoms): 7 s (17 bands, 126 irreducible k-points) and 7 s (16 bands, 325 irreducible k-points) on 4 vCPUs (AMD EPYC).", "Together these used 28 vCPU-minutes."]}}